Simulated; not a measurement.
{"formula": "BaMnGeS4", "space_group": "Fdd2", "property": "altermagnetism and spin splitting", "method": {"name": "r²SCAN+rVV10", "program": "dft", "known_error": "Its classing of a given order agreed with a second analysis for all 137 antiferromagnets in our tests, and r²SCAN overstated the largest splitting by 40% in the one metal that we set against photoemission (Yang et al., arXiv:2405.12575)."}, "notes": ["The remaining notes are on the crystal's structure and ground state.", "Without a U, the gap in r²SCAN+rVV10 of a compound with moments on an open d shell can be several times too narrow.", "r²SCAN+rVV10 can choose the wrong magnetic order, or give one to a crystal that really has none."], "structure": {"cell": {"a": 21.155, "b": 21.721, "c": 12.515}, "sites": [["Ba", "8a", 0, 0, 0], ["Ba", "8a", 0, 0, 0.4917], ["Ba", "16b", 0.0029, 0.2487, 0.9958], ["Mn", "16b", 0.0757, 0.3743, 0.2852], ["Mn", "16b", 0.1112, 0.3764, 0.7528], ["Ge", "16b", 0.0684, 0.1252, 0.2069], ["Ge", "16b", 0.1114, 0.1252, 0.7479], ["S", "16b", 0.0264, 0.3749, 0.6293], ["S", "16b", 0.0309, 0.1239, 0.8602], ["S", "16b", 0.049, 0.1265, 0.38], ["S", "16b", 0.0521, 0.3753, 0.0999], ["S", "16b", 0.1181, 0.0459, 0.6355], ["S", "16b", 0.1174, 0.2056, 0.6379], ["S", "16b", 0.1199, 0.0446, 0.1399], ["S", "16b", 0.1204, 0.2047, 0.1376]], "relaxed_in": "r²SCAN+rVV10", "starting_structure": "a guess, made by putting other elements into another crystal's structure, and relaxing or resizing it with learned potentials"}, "values": {"is_altermagnet": true, "largest_spin_moment_within_a_sphere_μB": 4.17, "wave_type": "d", "mean_splitting_in_the_top_1_eV_of_filled_states_eV": 0.004, "mean_splitting_in_the_bottom_1_eV_of_empty_states_eV": 0.009, "largest_splitting_in_those_filled_states_eV": 0.046, "is_clearly_below_other_sorts_of_order": true, "best_other_order_less_best_altermagnet_meV_per_magnetic_atom": 1.2}, "ground_state": {"method": "r²SCAN+rVV10", "program": "dft", "energy_above_hull_meV_per_atom": 0, "magnetic_order": "antiferromagnetic"}, "notes_on_the_results": {"notes": ["In the calculated order, spins are opposed in all of the Mn1–Mn2 pairs at 5.75 Å and in none at 5.90 Å. An element's sites are numbered as they come in the structure. The real crystal's pattern can be another.", "It is an altermagnet, of d-wave type. No translation or inversion takes one spin's atoms to the other's, but a glide reflection does. So the two spins' bands are split, with a sign that changes across two surfaces through Γ. Of the orders that were searched, the best that isn't an altermagnet lies 1.9 meV per Mn higher. That compares the best order of each sort on the structure and k-points of the search's rougher runs, and so leaves out what each gains by relaxing. An order that alternates from cell to cell is no altermagnet. For each of the 4 distinct ways to double the cell, the one that is most like this order was also run, with no atom moved from this order's own relaxed structure. The lowest of those, which alternates across the (111) planes, lies 1.2 meV per Mn higher. The energy that is given for the best other order counts the lowest of the doubled cells too.", "The splittings leave out spin–orbit coupling, and are between each band and the same band of the other spin at its k-point. A mean splitting is over a mesh of 251 k-points that is skewed to keep off the planes where symmetry allows no splitting. The largest splitting found in the top 1 eV of the filled states is 0.046 eV, between −1.04 and −1.00 eV from the valence top, at the zone-boundary point k = (0.5, 0.5, 0.5). Bands are paired in order of energy, which understates a splitting where they cross. Here k is in the reciprocal axes of the conventional cell."]}, "run_times": {"this_property": ["r²SCAN+rVV10 single point with band energies (56 atoms, 3×3×3 k-mesh, bands at 125 k-points, spin-polarised): 15 min on 16 vCPUs (Intel Xeon).", "r²SCAN+rVV10 single point, 5 runs (spin-polarised): from 83 s (56 atoms, 24 k-points) to 4.1 min (112 atoms, 12 k-points) on 16 vCPUs, summing to 13 min.", "Together these used 7.3 vCPU-hours."]}}